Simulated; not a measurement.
{"formula": "Y3AsTe2", "space_group": "C2/m", "property": "electric field gradients and quadrupole couplings", "method": {"name": "r²SCAN+rVV10", "program": "dft", "known_error": "In our tests on 74 crystals, 83 quadrupole couplings of various elements lay typically 10% from the measured ones, and within 25% four times in five, though small ones can be far off."}, "notes": ["The gradients are for atoms at rest. Vzz is the tensor's principal value of largest size. A coupling is the size of eQVzz/h, for the isotope's tabulated quadrupole moment Q (Stone, IAEA, INDC(NDS)-0833, 2021). A site's number counts its element's sites in the structure's order.", "Spin–orbit coupling is left out, which can move the gradients at and beside Te. In our tests it moved some heavy elements' by next to nothing, and Bi's in Bi₂Se₃ by over half."], "caution": "Some of these results are doubtful; see the notes after them.", "values": {"sites": {"Y1": {"Vzz_1e21_V_per_m2": 1.73, "asymmetry": 0.04}, "Y2": {"Vzz_1e21_V_per_m2": 1.91, "asymmetry": 0.32}, "As": {"Vzz_1e21_V_per_m2": 0.33, "asymmetry": 0.32, "Vzz_axis": "at 44° to its shortest bond (to Y)", "isotope": "75As", "quadrupole_coupling_size_MHz": 2.52, "highest_NQR_line_MHz": 1.28}, "Te1": {"Vzz_1e21_V_per_m2": -1.1, "asymmetry": 0.35}, "Te2": {"Vzz_1e21_V_per_m2": -5.55, "asymmetry": 0.14}, "Te3": {"Vzz_1e21_V_per_m2": 2.98, "asymmetry": 0.82}}}, "structure": {"cell": {"a": 7.354, "b": 12.71, "c": 7.468, "beta": 109.11}, "sites": [["Y", "4i", 0.281, 0, 0.7805], ["Y", "8j", 0.2475, 0.3236, 0.7754], ["As", "4g", 0, 0.3319, 0], ["Te", "2a", 0, 0, 0], ["Te", "2d", 0, 0.5, 0.5], ["Te", "4h", 0, 0.16, 0.5]], "relaxed_in": "r²SCAN+rVV10", "starting_structure": "a calculated one from the Alexandria database"}, "ground_state": {"method": "r²SCAN+rVV10", "program": "dft", "energy_above_hull_meV_per_atom": 12, "magnetic_order": "none"}, "notes_on_the_results": {"notes": ["At As, a coarser mesh of k-points changes the gradient by 8%.", "By Löwdin's projections, As's p orbital along the axis of Vzz holds 1.36 electrons, and the two across it 1.34 each on average. These counts move charge from anions to cations, so they compare only between sites with like neighbours, and to about 0.03 electron. In our tests an imbalance of under 0.2 electron followed the gradient poorly.", "At Y1, Y2, Te1, Te2 and Te3, a coarser mesh of k-points may change the gradient by up to a quarter, or by 0.04 × 10²¹ V/m² where it is small.", "Where the asymmetry is near 1, Vzz's sign and axis say little."]}, "run_times": {"this_property": ["r²SCAN+rVV10 single point with electric field gradients, 2 runs (12 atoms): 17 s (256 k-points) and 25 s (576 k-points) on 16 vCPUs (Intel Xeon).", "r²SCAN+rVV10 single point (12 atoms, 256 k-points): 40 s on 16 vCPUs (Intel Xeon).", "Together these used 22 vCPU-minutes."]}}